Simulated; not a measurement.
{"series": "A molecule breaks one of a surface atom's bonds (the etchant: HX; the proton's relay: none; the surface: Si(100)-(2×1), with one X on each dimer atom; the site: 1; the bond: to *Si (a back bond); the atom's end groups: X; the atom's bonds to the solid: 3; the strain, in %: 2)", "what_changes": "the halogen X", "about": "These values are gathered from the members' own records, and the series may have further members that aren't given here. A pair of members is compared in the methods that have both. The methods disagree on it if two put it in opposite orders, each by more than any stated margin, and it's otherwise too close to tell if one is within that margin. Signs are counted likewise. A percentage is null where the mean size is within the margin. Agreement between methods doesn't show that they're right.", "quantities": [{"quantity": "the barrier from the lowest earlier minimum on the surface to the saddle, in eV", "methods_and_checks": ["Plane-wave PAW DFT on slabs in VASP 6.6.1, with no zero-point terms. A learned potential proposed the structures, r²SCAN+rVV10 converged them, and any other method is a single point on those. Where 17 saddles from the same search were set against experiments, mostly for small molecules on silicon and metals, r²SCAN+rVV10's energy from the gas was off by 0.38 eV on average (70% of their mean size), and too low in 16. Against seven measured activation energies of eliminations from silanes, halodisilanes and germanes in the gas, r²SCAN+rVV10 with zero-point terms was off by 0.18 eV on average (8%), and missed our mark on the changes between like reactions (0.28 eV off, or about 100% of their mean size). On those molecules ωB97M-V (7%) and CCSD(T) (5%) met our marks. The highest step of one atom's removal didn't predict the measured activation energies of eight whole etches of Si and SiO₂, and missed our mark. Three of those, all by halogens or their atoms, had a stage for which no path to a stable product was found, and the other five were off by 0.8 eV on average (about 80%). These checks, and any counts of repeated searches, are from calculations in our DFT code, another code. The quickest 26 of 28 steps that were searched afresh in both codes had the same sort of outcome, though in one a search found only a part of the path. Their r²SCAN+rVV10 barriers and other energies differed by a mean 0.018 eV (under 2%), and by at most 0.05 eV but for two reaction energies (0.13 and 0.28 eV), whose searches probably found different products. The other 2 weren't compared. RPBE has no dispersion term, so can put a state that dispersion binds, as it does a large adsorbed molecule, far too high. The methods' agreement is therefore also counted without it. A value “on a cluster” is a hybrid's on the slab, corrected to the named method on a cluster that is cut from it, and so isn't independent of that hybrid's."], "members": [{"member": "F", "r²SCAN+rVV10": 1.5, "HSE06-D3(BJ)": 1.61, "rev-vdW-DF2": 1.44, "RPBE": 1.5, "ωB97M-V on a cluster": 1.65}, {"member": "Cl", "r²SCAN+rVV10": 1.5, "HSE06-D3(BJ)": 1.56, "rev-vdW-DF2": 1.34, "RPBE": 2.06, "ωB97M-V on a cluster": 1.67}], "agreement": {"margin": 0.03, "all methods but RPBE and ωB97M-V on a cluster": {"on_each_member's_sign": {"agree": 2, "disagree": 0}, "on_each_pair's_order": {"agree": 0, "disagree": 0, "too_close_to_tell": 1}}, "all methods": {"on_each_member's_sign": {"agree": 2, "disagree": 0}, "on_each_pair's_order": {"agree": 0, "disagree": 1}}, "HSE06-D3(BJ) against r²SCAN+rVV10": {"on_each_member's_sign": {"agree": 2, "disagree": 0}, "on_each_pair's_order": {"agree": 0, "disagree": 0, "too_close_to_tell": 1}, "mean_difference": 0.085, "mean_absolute_difference_as_percent_of_the_mean_size": 5.7, "mean_absolute_difference_in_changes_between_members_as_percent_of_their_mean_size": null}, "rev-vdW-DF2 against r²SCAN+rVV10": {"on_each_member's_sign": {"agree": 2, "disagree": 0}, "on_each_pair's_order": {"agree": 0, "disagree": 0, "too_close_to_tell": 1}, "mean_difference": -0.11, "mean_absolute_difference_as_percent_of_the_mean_size": 7.3, "mean_absolute_difference_in_changes_between_members_as_percent_of_their_mean_size": null}, "RPBE against r²SCAN+rVV10": {"on_each_member's_sign": {"agree": 2, "disagree": 0}, "on_each_pair's_order": {"agree": 0, "disagree": 0, "too_close_to_tell": 1}, "mean_difference": 0.28, "mean_absolute_difference_as_percent_of_the_mean_size": 18.7, "mean_absolute_difference_in_changes_between_members_as_percent_of_their_mean_size": null}, "ωB97M-V on a cluster against r²SCAN+rVV10": {"on_each_member's_sign": {"agree": 2, "disagree": 0}, "on_each_pair's_order": {"agree": 0, "disagree": 0, "too_close_to_tell": 1}, "mean_difference": 0.16, "mean_absolute_difference_as_percent_of_the_mean_size": 10.7, "mean_absolute_difference_in_changes_between_members_as_percent_of_their_mean_size": null}}}, {"quantity": "the largest rise on the whole way from the reactants to the products, any desorption included, in eV", "methods_and_checks": ["Plane-wave PAW DFT on slabs in VASP 6.6.1, with no zero-point terms. A learned potential proposed the structures, r²SCAN+rVV10 converged them, and any other method is a single point on those. Where 17 saddles from the same search were set against experiments, mostly for small molecules on silicon and metals, r²SCAN+rVV10's energy from the gas was off by 0.38 eV on average (70% of their mean size), and too low in 16. Against seven measured activation energies of eliminations from silanes, halodisilanes and germanes in the gas, r²SCAN+rVV10 with zero-point terms was off by 0.18 eV on average (8%), and missed our mark on the changes between like reactions (0.28 eV off, or about 100% of their mean size). On those molecules ωB97M-V (7%) and CCSD(T) (5%) met our marks. The highest step of one atom's removal didn't predict the measured activation energies of eight whole etches of Si and SiO₂, and missed our mark. Three of those, all by halogens or their atoms, had a stage for which no path to a stable product was found, and the other five were off by 0.8 eV on average (about 80%). These checks, and any counts of repeated searches, are from calculations in our DFT code, another code. The quickest 26 of 28 steps that were searched afresh in both codes had the same sort of outcome, though in one a search found only a part of the path. Their r²SCAN+rVV10 barriers and other energies differed by a mean 0.018 eV (under 2%), and by at most 0.05 eV but for two reaction energies (0.13 and 0.28 eV), whose searches probably found different products. The other 2 weren't compared. RPBE has no dispersion term, so can put a state that dispersion binds, as it does a large adsorbed molecule, far too high. The methods' agreement is therefore also counted without it. A value “on a cluster” is a hybrid's on the slab, corrected to the named method on a cluster that is cut from it, and so isn't independent of that hybrid's."], "members": [{"member": "F", "r²SCAN+rVV10": 1.5, "HSE06-D3(BJ)": 1.61, "rev-vdW-DF2": 1.44, "RPBE": 1.5, "ωB97M-V on a cluster": 1.65}, {"member": "Cl", "r²SCAN+rVV10": 1.5, "HSE06-D3(BJ)": 1.56, "rev-vdW-DF2": 1.34, "RPBE": 2.11, "ωB97M-V on a cluster": 1.67}], "agreement": {"margin": 0.03, "all methods but RPBE and ωB97M-V on a cluster": {"on_each_member's_sign": {"agree": 2, "disagree": 0}, "on_each_pair's_order": {"agree": 0, "disagree": 0, "too_close_to_tell": 1}}, "all methods": {"on_each_member's_sign": {"agree": 2, "disagree": 0}, "on_each_pair's_order": {"agree": 0, "disagree": 1}}, "HSE06-D3(BJ) against r²SCAN+rVV10": {"on_each_member's_sign": {"agree": 2, "disagree": 0}, "on_each_pair's_order": {"agree": 0, "disagree": 0, "too_close_to_tell": 1}, "mean_difference": 0.085, "mean_absolute_difference_as_percent_of_the_mean_size": 5.7, "mean_absolute_difference_in_changes_between_members_as_percent_of_their_mean_size": null}, "rev-vdW-DF2 against r²SCAN+rVV10": {"on_each_member's_sign": {"agree": 2, "disagree": 0}, "on_each_pair's_order": {"agree": 0, "disagree": 0, "too_close_to_tell": 1}, "mean_difference": -0.11, "mean_absolute_difference_as_percent_of_the_mean_size": 7.3, "mean_absolute_difference_in_changes_between_members_as_percent_of_their_mean_size": null}, "RPBE against r²SCAN+rVV10": {"on_each_member's_sign": {"agree": 2, "disagree": 0}, "on_each_pair's_order": {"agree": 0, "disagree": 0, "too_close_to_tell": 1}, "mean_difference": 0.305, "mean_absolute_difference_as_percent_of_the_mean_size": 20.3, "mean_absolute_difference_in_changes_between_members_as_percent_of_their_mean_size": null}, "ωB97M-V on a cluster against r²SCAN+rVV10": {"on_each_member's_sign": {"agree": 2, "disagree": 0}, "on_each_pair's_order": {"agree": 0, "disagree": 0, "too_close_to_tell": 1}, "mean_difference": 0.16, "mean_absolute_difference_as_percent_of_the_mean_size": 10.7, "mean_absolute_difference_in_changes_between_members_as_percent_of_their_mean_size": null}}}, {"quantity": "the saddle's energy from the gas, in eV", "methods_and_checks": ["Plane-wave PAW DFT on slabs in VASP 6.6.1, with no zero-point terms. A learned potential proposed the structures, r²SCAN+rVV10 converged them, and any other method is a single point on those. Where 17 saddles from the same search were set against experiments, mostly for small molecules on silicon and metals, r²SCAN+rVV10's energy from the gas was off by 0.38 eV on average (70% of their mean size), and too low in 16. Against seven measured activation energies of eliminations from silanes, halodisilanes and germanes in the gas, r²SCAN+rVV10 with zero-point terms was off by 0.18 eV on average (8%), and missed our mark on the changes between like reactions (0.28 eV off, or about 100% of their mean size). On those molecules ωB97M-V (7%) and CCSD(T) (5%) met our marks. The highest step of one atom's removal didn't predict the measured activation energies of eight whole etches of Si and SiO₂, and missed our mark. Three of those, all by halogens or their atoms, had a stage for which no path to a stable product was found, and the other five were off by 0.8 eV on average (about 80%). These checks, and any counts of repeated searches, are from calculations in our DFT code, another code. The quickest 26 of 28 steps that were searched afresh in both codes had the same sort of outcome, though in one a search found only a part of the path. Their r²SCAN+rVV10 barriers and other energies differed by a mean 0.018 eV (under 2%), and by at most 0.05 eV but for two reaction energies (0.13 and 0.28 eV), whose searches probably found different products. The other 2 weren't compared. RPBE has no dispersion term, so can put a state that dispersion binds, as it does a large adsorbed molecule, far too high. The methods' agreement is therefore also counted without it. A value “on a cluster” is a hybrid's on the slab, corrected to the named method on a cluster that is cut from it, and so isn't independent of that hybrid's."], "members": [{"member": "F", "r²SCAN+rVV10": 1.08, "HSE06-D3(BJ)": 1.28, "rev-vdW-DF2": 1.08, "RPBE": 1.46, "ωB97M-V on a cluster": 1.29}, {"member": "Cl", "r²SCAN+rVV10": 1.33, "HSE06-D3(BJ)": 1.4, "rev-vdW-DF2": 1.19, "RPBE": 2.11, "ωB97M-V on a cluster": 1.52}], "agreement": {"margin": 0.03, "all methods but RPBE and ωB97M-V on a cluster": {"on_each_member's_sign": {"agree": 2, "disagree": 0}, "on_each_pair's_order": {"agree": 1, "disagree": 0}}, "all methods": {"on_each_member's_sign": {"agree": 2, "disagree": 0}, "on_each_pair's_order": {"agree": 1, "disagree": 0}}, "HSE06-D3(BJ) against r²SCAN+rVV10": {"on_each_member's_sign": {"agree": 2, "disagree": 0}, "on_each_pair's_order": {"agree": 1, "disagree": 0}, "mean_difference": 0.135, "mean_absolute_difference_as_percent_of_the_mean_size": 11.2, "mean_absolute_difference_in_changes_between_members_as_percent_of_their_mean_size": 52.0}, "rev-vdW-DF2 against r²SCAN+rVV10": {"on_each_member's_sign": {"agree": 2, "disagree": 0}, "on_each_pair's_order": {"agree": 1, "disagree": 0}, "mean_difference": -0.07, "mean_absolute_difference_as_percent_of_the_mean_size": 5.8, "mean_absolute_difference_in_changes_between_members_as_percent_of_their_mean_size": 56.0}, "RPBE against r²SCAN+rVV10": {"on_each_member's_sign": {"agree": 2, "disagree": 0}, "on_each_pair's_order": {"agree": 1, "disagree": 0}, "mean_difference": 0.58, "mean_absolute_difference_as_percent_of_the_mean_size": 48.1, "mean_absolute_difference_in_changes_between_members_as_percent_of_their_mean_size": 160.0}, "ωB97M-V on a cluster against r²SCAN+rVV10": {"on_each_member's_sign": {"agree": 2, "disagree": 0}, "on_each_pair's_order": {"agree": 1, "disagree": 0}, "mean_difference": 0.2, "mean_absolute_difference_as_percent_of_the_mean_size": 16.6, "mean_absolute_difference_in_changes_between_members_as_percent_of_their_mean_size": 8.0}}}, {"quantity": "the adsorption energy, in eV", "methods_and_checks": ["Plane-wave PAW DFT on slabs in VASP 6.6.1, with no zero-point terms. A learned potential proposed the structures, r²SCAN+rVV10 converged them, and any other method is a single point on those. Where 17 saddles from the same search were set against experiments, mostly for small molecules on silicon and metals, r²SCAN+rVV10's energy from the gas was off by 0.38 eV on average (70% of their mean size), and too low in 16. Against seven measured activation energies of eliminations from silanes, halodisilanes and germanes in the gas, r²SCAN+rVV10 with zero-point terms was off by 0.18 eV on average (8%), and missed our mark on the changes between like reactions (0.28 eV off, or about 100% of their mean size). On those molecules ωB97M-V (7%) and CCSD(T) (5%) met our marks. The highest step of one atom's removal didn't predict the measured activation energies of eight whole etches of Si and SiO₂, and missed our mark. Three of those, all by halogens or their atoms, had a stage for which no path to a stable product was found, and the other five were off by 0.8 eV on average (about 80%). These checks, and any counts of repeated searches, are from calculations in our DFT code, another code. The quickest 26 of 28 steps that were searched afresh in both codes had the same sort of outcome, though in one a search found only a part of the path. Their r²SCAN+rVV10 barriers and other energies differed by a mean 0.018 eV (under 2%), and by at most 0.05 eV but for two reaction energies (0.13 and 0.28 eV), whose searches probably found different products. The other 2 weren't compared. RPBE has no dispersion term, so can put a state that dispersion binds, as it does a large adsorbed molecule, far too high. The methods' agreement is therefore also counted without it. A value “on a cluster” is a hybrid's on the slab, corrected to the named method on a cluster that is cut from it, and so isn't independent of that hybrid's."], "members": [{"member": "F", "r²SCAN+rVV10": -0.43, "HSE06-D3(BJ)": -0.33, "rev-vdW-DF2": -0.37, "RPBE": -0.04, "ωB97M-V on a cluster": -0.36}, {"member": "Cl", "r²SCAN+rVV10": -0.16, "HSE06-D3(BJ)": -0.16, "rev-vdW-DF2": -0.15, "RPBE": 0.05, "ωB97M-V on a cluster": -0.14}], "agreement": {"margin": 0.03, "all methods but RPBE and ωB97M-V on a cluster": {"on_each_member's_sign": {"agree": 2, "disagree": 0}, "on_each_pair's_order": {"agree": 1, "disagree": 0}}, "all methods": {"on_each_member's_sign": {"agree": 1, "disagree": 1}, "on_each_pair's_order": {"agree": 1, "disagree": 0}}, "HSE06-D3(BJ) against r²SCAN+rVV10": {"on_each_member's_sign": {"agree": 2, "disagree": 0}, "on_each_pair's_order": {"agree": 1, "disagree": 0}, "mean_difference": 0.05, "mean_absolute_difference_as_percent_of_the_mean_size": 16.9, "mean_absolute_difference_in_changes_between_members_as_percent_of_their_mean_size": 37.0}, "rev-vdW-DF2 against r²SCAN+rVV10": {"on_each_member's_sign": {"agree": 2, "disagree": 0}, "on_each_pair's_order": {"agree": 1, "disagree": 0}, "mean_difference": 0.035, "mean_absolute_difference_as_percent_of_the_mean_size": 11.9, "mean_absolute_difference_in_changes_between_members_as_percent_of_their_mean_size": 18.5}, "RPBE against r²SCAN+rVV10": {"on_each_member's_sign": {"agree": 1, "disagree": 1}, "on_each_pair's_order": {"agree": 1, "disagree": 0}, "mean_difference": 0.3, "mean_absolute_difference_as_percent_of_the_mean_size": 101.7, "mean_absolute_difference_in_changes_between_members_as_percent_of_their_mean_size": 66.7}, "ωB97M-V on a cluster against r²SCAN+rVV10": {"on_each_member's_sign": {"agree": 2, "disagree": 0}, "on_each_pair's_order": {"agree": 1, "disagree": 0}, "mean_difference": 0.045, "mean_absolute_difference_as_percent_of_the_mean_size": 15.3, "mean_absolute_difference_in_changes_between_members_as_percent_of_their_mean_size": 18.5}}}, {"quantity": "the reaction energy, in eV", "methods_and_checks": ["Plane-wave PAW DFT on slabs in VASP 6.6.1, with no zero-point terms. A learned potential proposed the structures, r²SCAN+rVV10 converged them, and any other method is a single point on those. Where 17 saddles from the same search were set against experiments, mostly for small molecules on silicon and metals, r²SCAN+rVV10's energy from the gas was off by 0.38 eV on average (70% of their mean size), and too low in 16. Against seven measured activation energies of eliminations from silanes, halodisilanes and germanes in the gas, r²SCAN+rVV10 with zero-point terms was off by 0.18 eV on average (8%), and missed our mark on the changes between like reactions (0.28 eV off, or about 100% of their mean size). On those molecules ωB97M-V (7%) and CCSD(T) (5%) met our marks. The highest step of one atom's removal didn't predict the measured activation energies of eight whole etches of Si and SiO₂, and missed our mark. Three of those, all by halogens or their atoms, had a stage for which no path to a stable product was found, and the other five were off by 0.8 eV on average (about 80%). These checks, and any counts of repeated searches, are from calculations in our DFT code, another code. The quickest 26 of 28 steps that were searched afresh in both codes had the same sort of outcome, though in one a search found only a part of the path. Their r²SCAN+rVV10 barriers and other energies differed by a mean 0.018 eV (under 2%), and by at most 0.05 eV but for two reaction energies (0.13 and 0.28 eV), whose searches probably found different products. The other 2 weren't compared. RPBE has no dispersion term, so can put a state that dispersion binds, as it does a large adsorbed molecule, far too high. The methods' agreement is therefore also counted without it. A value “on a cluster” is a hybrid's on the slab, corrected to the named method on a cluster that is cut from it, and so isn't independent of that hybrid's."], "members": [{"member": "F", "r²SCAN+rVV10": -0.91, "HSE06-D3(BJ)": -0.65, "rev-vdW-DF2": -0.74, "RPBE": -0.33, "ωB97M-V on a cluster": -0.88}, {"member": "Cl", "r²SCAN+rVV10": 0.0, "HSE06-D3(BJ)": 0.07, "rev-vdW-DF2": 0.01, "RPBE": 0.8, "ωB97M-V on a cluster": -0.04}], "agreement": {"margin": 0.03, "all methods but RPBE and ωB97M-V on a cluster": {"on_each_member's_sign": {"agree": 1, "disagree": 0, "too_close_to_tell": 1}, "on_each_pair's_order": {"agree": 1, "disagree": 0}}, "all methods": {"on_each_member's_sign": {"agree": 1, "disagree": 1}, "on_each_pair's_order": {"agree": 1, "disagree": 0}}, "HSE06-D3(BJ) against r²SCAN+rVV10": {"on_each_member's_sign": {"agree": 1, "disagree": 0, "too_close_to_tell": 1}, "on_each_pair's_order": {"agree": 1, "disagree": 0}, "mean_difference": 0.165, "mean_absolute_difference_as_percent_of_the_mean_size": 36.3, "mean_absolute_difference_in_changes_between_members_as_percent_of_their_mean_size": 20.9}, "rev-vdW-DF2 against r²SCAN+rVV10": {"on_each_member's_sign": {"agree": 1, "disagree": 0, "too_close_to_tell": 1}, "on_each_pair's_order": {"agree": 1, "disagree": 0}, "mean_difference": 0.09, "mean_absolute_difference_as_percent_of_the_mean_size": 19.8, "mean_absolute_difference_in_changes_between_members_as_percent_of_their_mean_size": 17.6}, "RPBE against r²SCAN+rVV10": {"on_each_member's_sign": {"agree": 1, "disagree": 0, "too_close_to_tell": 1}, "on_each_pair's_order": {"agree": 1, "disagree": 0}, "mean_difference": 0.69, "mean_absolute_difference_as_percent_of_the_mean_size": 151.6, "mean_absolute_difference_in_changes_between_members_as_percent_of_their_mean_size": 24.2}, "ωB97M-V on a cluster against r²SCAN+rVV10": {"on_each_member's_sign": {"agree": 1, "disagree": 0, "too_close_to_tell": 1}, "on_each_pair's_order": {"agree": 1, "disagree": 0}, "mean_difference": -0.005, "mean_absolute_difference_as_percent_of_the_mean_size": 7.7, "mean_absolute_difference_in_changes_between_members_as_percent_of_their_mean_size": 7.7}}}]}